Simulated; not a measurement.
{"formula": "LiOH·H2O", "space_group": "C2/m", "property": "relaxed structure and formation energy", "method": {"name": "r²SCAN+rVV10", "program": "dft", "known_error": "On molecular and organic crystals with hydrogen in our tests, none with a Hubbard U, it put 14 formation energies 0.1 eV per atom below their measured enthalpies, and made volumes 5% too small, on average. Its competing phases and elements may have used any of our builds. Put on one zero, their energies agreed within 0.13 meV per atom in nine of ten, but about one magnetic run in fifty ended in another state."}, "notes": ["The hull is built from a list of measured and predicted phases of these elements, in the same method. Most of those were relaxed by a learned potential and then loosely by DFT, which in a few left the potential's cell as it was.", "The formation energy leaves out zero-point energy, which matters with so much hydrogen.", "A label such as O1 counts that element's sites, in the structure's order.", "The formation energy is relative to bcc Li, O₂ molecules and H₂ molecules.", "The gap in r²SCAN+rVV10 is typically 20 to 30% too narrow, by our tests."], "caution": "Some of these results are doubtful; see the notes after them.", "values": {"formation_energy_eV_per_atom": -1.388, "energy_above_hull_meV_per_atom": 0, "cohesive_energy_eV_per_atom": 3.78, "band_gap_eV": 5.47, "gap_is_direct": false, "least_direct_gap_eV": 5.65, "density_g_per_cm3": 1.59, "volume_Å3_per_atom": 7.32, "magnetic_order": "none", "dimensions_of_bonding": 1, "is_polar": false, "nearest_neighbours_Å": {"O–H": 0.97, "Li–O": 1.95}, "neighbours": {"Li": "4 O at 1.95 Å [LiO₄ tetrahedron, angles 100 to 118°]", "O1": "2 H at 1.01 Å (104° apart) and 2 Li at 1.95 Å (Li–O–Li 107°)", "O2": "1 H at 0.97 Å and 2 Li at 1.95 Å (Li–O–Li 80°)", "H1": "1 O at 0.97 Å, facing 1 O at 2.18 Å (O–H···O 166°)", "H2": "1 O at 1.01 Å, facing 1 O at 1.64 Å (O–H···O 175°)"}, "shortest_distances_of_other_pairs_Å": {"Li–Li": 2.5}, "lowest_mixture_of_other_formulas": [{"formula": "H2O", "space_group": "R-3", "share_of_atoms": 0.5, "formation_energy_eV_per_atom": -1.067, "structure_is_from": "the Materials Project"}, {"formula": "LiOH", "space_group": "P4_2/mbc", "share_of_atoms": 0.5, "formation_energy_eV_per_atom": -1.67, "structure_is_from": "our own calculations"}], "energy_above_that_mixture_meV_per_atom": -20}, "measured": ["Measured at an unlisted temperature: a = 7.370 Å, b = 8.260 Å, c = 3.190 Å and β = 110.30° (Alcock, Acta Crystallographica B 27, 1682, 1971; COD 2106174). The relaxed volume is 3.5% smaller. In the measured cell, the relaxed fractional coordinates put every atom but H within 0.03 Å of its measured place, and every H within 0.46 Å. A measured place of H is often rough, above all where it was found with X-rays, which hardly see H and put it too near the atom that it is bonded to.", "Measured: density 1.5 g/cm³.", "Measured: density 1.51 g/cm³ (293 K).", "Measured: formation enthalpy -188.77 kcal/mol for LiOH(H2O) (single crystal, 298 K).", "Measured: formation enthalpy -788.01 kJ/mol for LiOH(H2O), or -1.3612 eV/atom (298.15 K).", "Measured: formation enthalpy -790.5 kJ/mol for LiOH(H2O), or -1.365 eV/atom (298 K).", "Measured: volume 7.59 Å³/atom (diffraction)."], "structure": {"cell": {"a": 7.25, "b": 8.208, "c": 3.127, "beta": 109.18}, "sites": [["Li", "4g", 0, 0.1524, 0], ["O", "4h", 0, 0.2934, 0.5], ["O", "4i", 0.2158, 0, 0.0976], ["H", "4i", 0.2396, 0, 0.8108], ["H", "8j", 0.1127, 0.3686, 0.6457]], "relaxed_in": "r²SCAN+rVV10", "before_relaxation": {"source": "a measured one from the Crystallography Open Database", "space_group": "C2/m", "cell": {"a": 7.37, "b": 8.26, "c": 3.19, "beta": 110.3}, "sites": [["Li", "4g", 0, 0.1526, 0], ["O", "4h", 0, 0.2934, 0.5], ["O", "4i", 0.2143, 0, 0.1048], ["H", "4i", 0.263, 0, 0.869], ["H", "8j", 0.107, 0.382, 0.504]]}}, "notes_on_the_results": {"notes": ["DFT reaches this structure both by itself and after a learned potential has taken the relaxation's first steps. No distortion of lower symmetry was looked for, except any that an order of spins or orbitals brings, so the crystal may be unstable against one.", "Through its 4 O, Li shares an edge with 1 Li, and corners with 2 Li (Li–O–Li 107°).", "The strongest bonds, judged by their lengths, form chains, and the shortest contact between those is O–H at 1.64 Å. Between atoms other than H it is O–O at 2.65 Å.", "Learned potentials relaxed some other structures of this formula and put them higher, and DFT didn't calculate them, so one may still be lower. The nearest is in space group P2_1/c, and is estimated to lie about 35 meV per atom higher.", "The relaxed crystal is itself among the listed phases, one from the Materials Project, and the Materials Project or the COD lists a sample in its space group.", "No moments survive from a start with parallel spins.", "The band gap is indirect, from the zone-boundary point k = (1, 0, −0.5) to Γ. The least direct gap lies at Γ. Here k is in the reciprocal axes of the conventional cell."]}, "run_times": {"relaxation_and_ground_state": ["r²SCAN+rVV10 single point, 2 runs (12 atoms, spin-polarised): 7 s (112 k-points) and 7 s (90 k-points) on 4 vCPUs (AMD EPYC).", "r²SCAN+rVV10 relaxation, 2 runs (12 atoms): 7 s (432 k-points, 2 steps) and 8 s (112 k-points, 10 steps) on 16 vCPUs (AMD EPYC).", "r²SCAN+rVV10 relaxation, 2 runs (12 atoms): 7 s (81 k-points, 5 steps) and 8 s (72 k-points, 9 steps) on 4 vCPUs (AMD EPYC).", "r²SCAN+rVV10 single point with band energies (12 atoms, 112 k-points, bands at 209 k-points): 5 s on 16 vCPUs (AMD EPYC).", "r²SCAN+rVV10 single point with band energies (12 atoms, 112 k-points, bands at 20 k-points): 6 s on 4 vCPUs (AMD EPYC).", "Together these used 7.7 vCPU-minutes."]}}